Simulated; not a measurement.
{"series": "Wet etching of Ti(OH)₃–OTi(OH)₃, with 4 further water molecules", "what_changes": "the etchant", "about": "These values are gathered from the members' own records, and the series may have further members that aren't given here. A pair of members is compared in the methods that have both. The methods disagree on it if two put it in opposite orders, each by more than any stated margin, and it's otherwise too close to tell if one is within that margin. Signs are counted likewise. A percentage is null where the mean size is within the margin. Agreement between methods doesn't show that they're right.", "quantities": [{"quantity": "the free-energy barrier at 25 °C, in kJ/mol, as the largest rise from the separate reactants, their complex or an intermediate", "methods_and_checks": ["Each cluster is a free molecule, whose name gives the bond that breaks after a dash, or as atoms 1 and 2 of its SMILES, and one step's rate isn't a film's etch rate. The functionals' values are def2-TZVPD single points by PySCF 2.15.1, in SMD water unless another continuum is named, on B3LYP-D4's structures, which a learned potential proposed, and with B3LYP-D4's vibrations. Any CCSD(T) is Psi4 1.11's DLPNO, with MP2's correction to the basis limit and ωB97M-V's solvation. The separate reactants are the cluster alone, and the etchant with its waters, each at 1 mol/L but for water, which is pure. Every method's barrier is along the path whose top is the lowest found by ωB97M-V, though it may start from a minimum beside that path, and every method's highest free energy is on that same path, which needn't be the lowest by the other methods. These calculations missed their check against measurements. ωB97M-V's barriers are 13 kJ/mol (17%) off on average for molecules in water, and order 49 of 53 clearly different pairs rightly, but its differences are about as far off as the measured ones are large. Against films' etch rates it's 27 kJ/mol (30%) off for Si, Ge and their compounds, and 44 (54%) too low for metals' oxides. It orders only 24 of 35 clear pairs of films rightly, and wrongly makes nitride faster than silica in dilute HF, and Ge slower than Si in H₂O₂.", "A metal starts with at most four neighbours here, fewer than it has in many solids, and so may react far more easily than its film. Its levels include its uptake of water, which is taken to be fast, so they aren't like for like with a nonmetal's. It can take up only the case's own few waters, which it shares with any second metal, so it may still have too few.", {"for": ["OH⁻", "H₃O⁺ (hydrolysis)"], "about": "Water's own path also runs in such a bath, so a barrier above water's doesn't mean that this etchant slows the step."}], "members": [{"member": "water", "note": "Hydrolysis.", "ωB97M-V": 40.6, "PBE0-D3(BJ)": 56.7, "r²SCAN-D4": 47.5, "LC-ωPBE-D3(BJ)": 38.2, "ωB97M-V in C-PCM": 50.8}, {"member": "OH⁻", "note": "Hydrolysis.", "ωB97M-V": 37.7, "PBE0-D3(BJ)": 44.1, "r²SCAN-D4": 41.7, "LC-ωPBE-D3(BJ)": 38.0, "ωB97M-V in C-PCM": 37.0}, {"member": "H₃O⁺ (hydrolysis)", "note": "Hydrolysis.", "ωB97M-V": 51.0, "PBE0-D3(BJ)": 56.5, "r²SCAN-D4": 55.1, "LC-ωPBE-D3(BJ)": 45.8, "ωB97M-V in C-PCM": 61.1}, {"member": "HF", "note": "Binding first.", "ωB97M-V": 41.9, "PBE0-D3(BJ)": 42.3, "r²SCAN-D4": 48.9, "LC-ωPBE-D3(BJ)": 32.6, "ωB97M-V in C-PCM": 51.9}, {"member": "F⁻", "note": "Binding first.", "ωB97M-V": 37.3, "PBE0-D3(BJ)": 51.7, "r²SCAN-D4": 39.6, "LC-ωPBE-D3(BJ)": 38.1, "ωB97M-V in C-PCM": 41.1}, {"member": "HF₂⁻", "note": "Binding first.", "ωB97M-V": 41.1, "PBE0-D3(BJ)": 48.4, "r²SCAN-D4": 44.4, "LC-ωPBE-D3(BJ)": 35.6, "ωB97M-V in C-PCM": 41.4}, {"member": "H₃PO₄", "note": "Binding first. Its record lists a doubt.", "ωB97M-V": 46.4, "PBE0-D3(BJ)": 49.8, "r²SCAN-D4": 50.3, "LC-ωPBE-D3(BJ)": 43.9, "ωB97M-V in C-PCM": 47.9}], "agreement": {"margin": 4.0, "all methods": {"on_each_member's_sign": {"agree": 7, "disagree": 0}, "on_each_pair's_order": {"agree": 5, "disagree": 4, "too_close_to_tell": 12}}, "PBE0-D3(BJ) against ωB97M-V": {"on_each_member's_sign": {"agree": 7, "disagree": 0}, "on_each_pair's_order": {"agree": 7, "disagree": 2, "too_close_to_tell": 12}, "mean_difference": 7.64, "mean_absolute_difference_as_percent_of_the_mean_size": 18.1, "mean_absolute_difference_in_changes_between_members_as_percent_of_their_mean_size": 118.6}, "r²SCAN-D4 against ωB97M-V": {"on_each_member's_sign": {"agree": 7, "disagree": 0}, "on_each_pair's_order": {"agree": 11, "disagree": 0, "too_close_to_tell": 10}, "mean_difference": 4.5, "mean_absolute_difference_as_percent_of_the_mean_size": 10.6, "mean_absolute_difference_in_changes_between_members_as_percent_of_their_mean_size": 36.0}, "LC-ωPBE-D3(BJ) against ωB97M-V": {"on_each_member's_sign": {"agree": 7, "disagree": 0}, "on_each_pair's_order": {"agree": 10, "disagree": 2, "too_close_to_tell": 9}, "mean_difference": -3.4, "mean_absolute_difference_as_percent_of_the_mean_size": 8.8, "mean_absolute_difference_in_changes_between_members_as_percent_of_their_mean_size": 74.7}, "ωB97M-V in C-PCM against ωB97M-V": {"on_each_member's_sign": {"agree": 7, "disagree": 0}, "on_each_pair's_order": {"agree": 11, "disagree": 0, "too_close_to_tell": 10}, "mean_difference": 5.03, "mean_absolute_difference_as_percent_of_the_mean_size": 12.4, "mean_absolute_difference_in_changes_between_members_as_percent_of_their_mean_size": 101.7}}}, {"quantity": "the path's highest free energy above the separate reactants at 25 °C, in kJ/mol", "methods_and_checks": ["Each cluster is a free molecule, whose name gives the bond that breaks after a dash, or as atoms 1 and 2 of its SMILES, and one step's rate isn't a film's etch rate. The functionals' values are def2-TZVPD single points by PySCF 2.15.1, in SMD water unless another continuum is named, on B3LYP-D4's structures, which a learned potential proposed, and with B3LYP-D4's vibrations. Any CCSD(T) is Psi4 1.11's DLPNO, with MP2's correction to the basis limit and ωB97M-V's solvation. The separate reactants are the cluster alone, and the etchant with its waters, each at 1 mol/L but for water, which is pure. Every method's barrier is along the path whose top is the lowest found by ωB97M-V, though it may start from a minimum beside that path, and every method's highest free energy is on that same path, which needn't be the lowest by the other methods. These calculations missed their check against measurements. ωB97M-V's barriers are 13 kJ/mol (17%) off on average for molecules in water, and order 49 of 53 clearly different pairs rightly, but its differences are about as far off as the measured ones are large. Against films' etch rates it's 27 kJ/mol (30%) off for Si, Ge and their compounds, and 44 (54%) too low for metals' oxides. It orders only 24 of 35 clear pairs of films rightly, and wrongly makes nitride faster than silica in dilute HF, and Ge slower than Si in H₂O₂.", "A metal starts with at most four neighbours here, fewer than it has in many solids, and so may react far more easily than its film. Its levels include its uptake of water, which is taken to be fast, so they aren't like for like with a nonmetal's. It can take up only the case's own few waters, which it shares with any second metal, so it may still have too few.", {"for": ["OH⁻", "H₃O⁺ (hydrolysis)"], "about": "Water's own path also runs in such a bath, so a barrier above water's doesn't mean that this etchant slows the step."}], "members": [{"member": "water", "ωB97M-V": 36.5, "PBE0-D3(BJ)": 56.7, "r²SCAN-D4": 37.0, "LC-ωPBE-D3(BJ)": 38.2, "ωB97M-V in C-PCM": 40.0}, {"member": "OH⁻", "ωB97M-V": -2.4, "PBE0-D3(BJ)": -3.1, "r²SCAN-D4": -5.3, "LC-ωPBE-D3(BJ)": 1.0, "ωB97M-V in C-PCM": -20.2}, {"member": "H₃O⁺ (hydrolysis)", "ωB97M-V": 17.6, "PBE0-D3(BJ)": 39.5, "r²SCAN-D4": 23.7, "LC-ωPBE-D3(BJ)": 21.9, "ωB97M-V in C-PCM": 15.6}, {"member": "HF", "ωB97M-V": 6.2, "PBE0-D3(BJ)": 26.7, "r²SCAN-D4": 2.2, "LC-ωPBE-D3(BJ)": 15.8, "ωB97M-V in C-PCM": 5.7}, {"member": "F⁻", "ωB97M-V": 31.9, "PBE0-D3(BJ)": 51.7, "r²SCAN-D4": 31.2, "LC-ωPBE-D3(BJ)": 38.1, "ωB97M-V in C-PCM": 18.2}, {"member": "HF₂⁻", "ωB97M-V": 5.0, "PBE0-D3(BJ)": 15.5, "r²SCAN-D4": -3.6, "LC-ωPBE-D3(BJ)": 13.0}, {"member": "H₃PO₄", "PBE0-D3(BJ)": 24.1, "r²SCAN-D4": 2.5, "LC-ωPBE-D3(BJ)": 4.7, "ωB97M-V in C-PCM": 5.9}]}, {"quantity": "the free energy of the whole reaction with the neutral reagent, between separate molecules with no explicit water at 25 °C, in kJ/mol", "methods_and_checks": ["Each cluster is a free molecule, whose name gives the bond that breaks after a dash, or as atoms 1 and 2 of its SMILES, and one step's rate isn't a film's etch rate. The functionals' values are def2-TZVPD single points by PySCF 2.15.1, in SMD water unless another continuum is named, on B3LYP-D4's structures, which a learned potential proposed, and with B3LYP-D4's vibrations. Any CCSD(T) is Psi4 1.11's DLPNO, with MP2's correction to the basis limit and ωB97M-V's solvation. The separate reactants are the cluster alone, and the etchant with its waters, each at 1 mol/L but for water, which is pure.", "Against eight measured equilibria, ωB97M-V's net reactions are 28 kJ/mol (109%) too favourable for the four in which HF replaces a borate's OH, and 6 (47%) off on average for the rest.", {"for": ["HF"], "about": "Against the NBS tables (Wagman et al., J. Phys. Chem. Ref. Data 11, Suppl. 2, 1982), ωB97M-V in SMD hydrates a lone HF 14 kJ/mol (43%) too weakly, and a water 4 kJ/mol (16%) too strongly, which by itself makes the side with HF too high."}], "members": [{"member": "water", "ωB97M-V": 10.6, "PBE0-D3(BJ)": 14.3, "r²SCAN-D4": 14.1, "LC-ωPBE-D3(BJ)": 12.0, "CCSD(T)": 25.3, "ωB97M-V in C-PCM": 9.7}, {"member": "HF", "ωB97M-V": -37.7, "PBE0-D3(BJ)": -33.2, "r²SCAN-D4": -36.6, "LC-ωPBE-D3(BJ)": -39.4, "CCSD(T)": -19.1, "ωB97M-V in C-PCM": -35.1}, {"member": "H₃PO₄", "ωB97M-V": -0.7, "PBE0-D3(BJ)": 0.1, "r²SCAN-D4": 2.4, "LC-ωPBE-D3(BJ)": -2.8, "CCSD(T)": 10.0, "ωB97M-V in C-PCM": 4.9}], "agreement": {"margin": 4.0, "all methods": {"on_each_member's_sign": {"agree": 2, "disagree": 0, "too_close_to_tell": 1}, "on_each_pair's_order": {"agree": 3, "disagree": 0}}, "PBE0-D3(BJ) against ωB97M-V": {"on_each_member's_sign": {"agree": 2, "disagree": 0, "too_close_to_tell": 1}, "on_each_pair's_order": {"agree": 3, "disagree": 0}, "mean_difference": 3.0, "mean_absolute_difference_as_percent_of_the_mean_size": 18.4, "mean_absolute_difference_in_changes_between_members_as_percent_of_their_mean_size": 7.7}, "r²SCAN-D4 against ωB97M-V": {"on_each_member's_sign": {"agree": 2, "disagree": 0, "too_close_to_tell": 1}, "on_each_pair's_order": {"agree": 3, "disagree": 0}, "mean_difference": 2.57, "mean_absolute_difference_as_percent_of_the_mean_size": 15.7, "mean_absolute_difference_in_changes_between_members_as_percent_of_their_mean_size": 5.0}, "LC-ωPBE-D3(BJ) against ωB97M-V": {"on_each_member's_sign": {"agree": 2, "disagree": 0, "too_close_to_tell": 1}, "on_each_pair's_order": {"agree": 3, "disagree": 0}, "mean_difference": -0.8, "mean_absolute_difference_as_percent_of_the_mean_size": 10.6, "mean_absolute_difference_in_changes_between_members_as_percent_of_their_mean_size": 7.2}, "CCSD(T) against ωB97M-V": {"on_each_member's_sign": {"agree": 2, "disagree": 0, "too_close_to_tell": 1}, "on_each_pair's_order": {"agree": 3, "disagree": 0}, "mean_difference": 14.7, "mean_absolute_difference_as_percent_of_the_mean_size": 89.8, "mean_absolute_difference_in_changes_between_members_as_percent_of_their_mean_size": 16.4}, "ωB97M-V in C-PCM against ωB97M-V": {"on_each_member's_sign": {"agree": 2, "disagree": 0, "too_close_to_tell": 1}, "on_each_pair's_order": {"agree": 3, "disagree": 0}, "mean_difference": 2.43, "mean_absolute_difference_as_percent_of_the_mean_size": 18.6, "mean_absolute_difference_in_changes_between_members_as_percent_of_their_mean_size": 13.5}}}]}